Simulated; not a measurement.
{"formula": "LaCu2In2", "space_group": "I4/mmm", "property": "plasma frequency and Fermi velocity", "method": {"name": "r²SCAN", "program": "The DFT code and BoltzTraP2 26.3.1", "known_error": "In our tests on 28 metals, its plasma frequencies missed the measured ones by 13% in the median and were mostly too high, most of all in the magnets Fe and FeSn, at 1.7 and 2.6 times the measured."}, "notes": ["BoltzTraP2 interpolated the bands from 444 irreducible k-points. The sums over the Fermi surface are at 300 K, without spin–orbit coupling. The plasma frequency is Drude's, unscreened. All electrons are taken to have one mean free path λ, which isn't calculated. Correlations that make electrons heavier are left out."], "values": {"plasma_frequency_eV": 5.23, "rms_fermi_velocity_1e5_m_per_s": 6.46, "resistivity_times_mean_free_path_1e-16_ohm_m2": 12.2, "lowest_plasma_frequency_eV": 4.26, "highest_plasma_frequency_eV": 5.66, "resistivity_times_mean_free_path_along_best_axis_1e-16_ohm_m2": 10.5, "resistivity_times_mean_free_path_along_worst_axis_1e-16_ohm_m2": 18.1}, "structure": {"cell": {"a": 4.341, "c": 11.329}, "sites": [["La", "2a", 0, 0, 0], ["Cu", "4e", 0, 0, 0.3934], ["In", "4d", 0, 0.5, 0.25]], "relaxed_in": "r²SCAN", "starting_structure": "a calculated one from the Alexandria database"}, "ground_state": {"method": "r²SCAN", "program": "dft", "energy_above_hull_meV_per_atom": 30, "magnetic_order": "none"}, "notes_on_the_results": {"notes": ["The plasma frequency is 5.66 eV in the ab plane and 4.26 along c, with a root mean square of 5.23. On their own k-mesh, these sums have 0.54 states per eV and atom at the Fermi level.", "The resistivity times λ is 10.5 × 10⁻¹⁶ Ω m² in the ab plane and 18.1 along c, with a harmonic mean of 12.2."]}, "run_times": {"this_property": ["r²SCAN single point with band energies, 4 runs (5 atoms, 400 k-points): from 19 s (bands at 87 k-points) to 45 s (bands at 320 k-points) on 4 vCPUs (Intel Xeon), summing to 1.9 min.", "r²SCAN single point with band energies (5 atoms, 400 k-points, bands at 444 k-points): 11 s on 16 vCPUs (Intel Xeon).", "BoltzTraP2, band interpolation and Boltzmann transport, 3 runs (5 atoms, 4 bands): from 7 s (87 irreducible k-points) to 8 s (444 irreducible k-points) on 4 vCPUs (AMD EPYC), summing to 22 s.", "Together these used 12 vCPU-minutes."]}}